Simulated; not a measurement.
{"formula": "PdRh2Te6", "space_group": "P-31m", "property": "one free layer's structure and bands, and the energy to peel it off the crystal", "method": {"name": "r²SCAN+rVV10", "program": "dft", "known_error": "In our tests its exfoliation energies lay within the wide scatter of measurements for three crystals and 35% under the one measurement for a fourth, and of gapless layers only graphene has been compared, whose work function it put 0.3 eV too low."}, "notes": ["Energies are for each Å² that the layer has in the crystal.", "The layer's values leave out spin–orbit coupling.", "The shortest contact between the crystal's layers is Te–Te.", "The layer was relaxed with about 14 Å of vacuum between its images, keeping its symmetry, and wasn't tested for distortions or unstable vibrations. Its cell is converged to about 0.3% by its stress, with any steps made between relaxations in fixed cells.", "The space group and the ground state are the bulk crystal's, as are the sizes of the errors in the later notes, though their warnings about the method hold for the layer too."], "values": {"exfoliation_energy_meV_per_Å2": 43.7, "exfoliation_energy_meV_per_atom": 200, "layer_band_gap_eV": 0.0, "layer_states_at_fermi_level_per_eV_per_atom": 0.43, "layer_work_function_eV": 5.14, "layer_magnetic_order": "none", "layer_thickness_between_outermost_nuclei_Å": 3.02, "layer_strain_when_freed_percent": -4.9, "layer_spacing_in_the_crystal_Å": 5.28, "shortest_contact_between_layers_Å": 3.39}, "structure": {"free_layer": {"layer_group_in_its_standard_setting": "p-31m", "cell": {"a": 6.557, "b": 6.557, "gamma": 120.0}, "columns": ["element", "x", "y", "height_Å"], "atoms": [["Pd", 0.0, 0.0, 0.0], ["Rh", 0.3333, 0.6667, 0.0], ["Rh", 0.6667, 0.3333, 0.0], ["Te", 0.0, 0.3368, -1.509], ["Te", 0.3368, 0.0, -1.509], ["Te", 0.6632, 0.6632, -1.509], ["Te", 0.0, 0.6632, 1.509], ["Te", 0.3368, 0.3368, 1.509], ["Te", 0.6632, 0.0, 1.509]], "relaxed_in": "r²SCAN+rVV10"}, "bulk_crystal": {"cell": {"a": 6.895, "c": 5.283}, "sites": [["Pd", "1a", 0, 0, 0], ["Rh", "2c", "1/3", "2/3", 0], ["Te", "6k", 0.3404, 0, 0.2558]], "relaxed_in": "r²SCAN+rVV10", "starting_structure": "a calculated one from the Alexandria database"}}, "ground_state": {"method": "r²SCAN+rVV10", "program": "dft", "energy_above_hull_meV_per_atom": 9, "magnetic_order": "none"}, "run_times": {"this_property": ["r²SCAN+rVV10 single point, 10 runs (9 atoms): from 10 s to 33 s (both of those: 832 k-points) on 16 vCPUs (AMD EPYC), summing to 3.3 min.", "r²SCAN+rVV10 single point, 2 runs (9 atoms, cell with vacuum): 14 s (81 k-points) and 17 s (64 k-points) on 4 vCPUs (Intel Xeon).", "r²SCAN+rVV10 relaxation in a fixed cell, 6 runs (9 atoms, 64 k-points, cell with vacuum): from 10 s to 12 s (both of those: 4 steps) on 16 vCPUs (AMD EPYC), summing to 67 s.", "r²SCAN+rVV10 single point with band energies (9 atoms, 81 k-points, bands at 50 k-points, cell with vacuum): 11 s on 16 vCPUs (AMD EPYC).", "Together these used 76 vCPU-minutes."]}}